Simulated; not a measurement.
{"formula": "CoRh5Ir4", "space_group": "P4/mmm", "property": "Mössbauer parameters", "of": {"nucleus": "193Ir"}, "method": {"name": "r²SCAN", "program": "dft", "known_error": "These runs use the DFT code's usual PAW data, as the ground state did."}, "notes": ["The hyperfine field rests on the calculated magnetic order, leaves out its orbital and dipolar parts, which can be as large, and isn't given as a value. It has hardly been tested at this nucleus, and may be several times off.", "Spin–orbit coupling is left out, which can move the gradients at and beside Ir. In our tests it moved some heavy elements' by next to nothing, and Bi's in Bi₂Se₃ by over half.", "The gradients are those of the magnetic state, whose order, uneven filling of the orbitals or slight distortion can give a site a gradient or an asymmetry that the structure's symmetry forbids.", "The remaining notes are on the crystal's structure and ground state.", "r²SCAN puts the magnetic metals Cr, Fe and Co too low in energy beside many of their compounds, so one that has been made can seem unstable, most of all where that element is among its competing phases.", "r²SCAN can give a metal moments that are too large, or that the real one lacks, and can choose the wrong order."], "caution": "Some of these results are doubtful; see the notes after them.", "structure": {"cell": {"a": 2.695, "c": 18.845}, "sites": [["Co", "1a", 0, 0, 0], ["Rh", "1d", 0.5, 0.5, 0.5], ["Rh", "2h", 0.5, 0.5, 0.0932], ["Rh", "2h", 0.5, 0.5, 0.2962], ["Ir", "2g", 0, 0, 0.1948], ["Ir", "2g", 0, 0, 0.3983]], "relaxed_in": "r²SCAN", "starting_structure": "a calculated one from the Alexandria database"}, "values": {"sites": {"Ir1": {"isomer_shift_mm_per_s": 0.48, "quadrupole_splitting_mm_per_s": 0.18, "Vzz_1e21_V_per_m2": 1.19, "asymmetry": 0, "Vzz_axis": "along c", "contact_hyperfine_field_T": null}, "Ir2": {"isomer_shift_mm_per_s": 0.46, "quadrupole_splitting_mm_per_s": 0.32, "Vzz_1e21_V_per_m2": 2.09, "asymmetry": 0, "Vzz_axis": "along c", "contact_hyperfine_field_T": null}}, "mean_isomer_shift_mm_per_s": 0.47}, "ground_state": {"method": "r²SCAN", "program": "dft", "energy_above_hull_meV_per_atom": 30, "magnetic_order": "antiferromagnetic"}, "notes_on_the_results": {"notes": ["The parameters are for atoms at rest. Velocities are for the γ ray of 73 keV. The splitting has the sign of eQVzz, for the ground level's tabulated quadrupole moment Q of +751 mb (Stone, IAEA, INDC(NDS)-0833, 2021). A site's number counts its element's sites in the structure's order.", "At Ir1, a coarser mesh of k-points changes the quadrupole splitting by 0.03 mm/s.", "At Ir1 the calculation gives a contact hyperfine field of size 8.7 T.", "At Ir2 the calculation gives a contact hyperfine field of size 1.6 T.", "By Löwdin's projections in the DFT code, Ir1's d orbitals hold 7.84 electrons, and dxy + dx²−y² − (dxz + dyz)/2 − dz² is −0.03, with z along the axis of Vzz; Ir2's d orbitals hold 7.85 electrons, and dxy + dx²−y² − (dxz + dyz)/2 − dz² is −0.03, with z along the axis of Vzz. These counts move charge from anions to cations, so they compare only between sites with like neighbours, and to about 0.03 electron. A positive imbalance makes Vzz more positive, but uneven p orbitals, which aren't counted, often outweigh it.", "The isomer shift is against Ir metal, from the density at the nucleus by a straight line that is fitted to the measured shifts of 7 sites. So few sites make the known error itself unsure, and five of them are complex ions, which we calculated in salts of our own choice."]}, "run_times": {"this_property": ["r²SCAN single point with electric field gradients (20 atoms, 676 k-points, spin-polarised): 2.9 min on 16 vCPUs (Intel Xeon).", "r²SCAN single point with electric field gradients on a coarser k-mesh as a check (20 atoms, 324 k-points, spin-polarised): 7.2 min on 4 vCPUs (Intel Xeon).", "r²SCAN single point (20 atoms, 338 k-points, spin-polarised): 80 s on 16 vCPUs (AMD EPYC).", "Together these used 97 vCPU-minutes."]}}